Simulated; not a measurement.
{"material": "amorphous As₃₉Ge₈Te₅₃", "nominal_atomic_percent": {"As": 39.0, "Ge": 8.0, "Te": 53.0}, "how_its_cells_were_made": "A learned potential (a NEP) cooled 6 melts of about 100 atoms (starting temperature 1200 K) at 0.7 K/ps, under 0.3 GPa, and another, PET-MAD, annealed them. VASP, in r²SCAN+rVV10 without spin, then relaxed each glass's atoms and volume at 0 K. The melts were cooled under a load, which was chosen to bring six trial glasses near their measured densities. So fast a quench leaves more disorder than a real glass has, and the composition may really crystallise or unmix.", "cell": "Number 1 of 6. One cell's values scatter about the glass's.", "atoms_in_the_cell": {"As": 38, "Ge": 8, "Te": 52}, "structure": {"method": "A learned potential's quench, last relaxed in r²SCAN+rVV10 by our DFT code.", "cubic_cell_side_angstrom": 14.71, "positions_angstrom": {"As": [[14.04, 8.59, 2.88], [12.72, 9.3, 11.14], [9.79, 14.05, 13.08], [13.87, 8.89, 6.62], [13.5, 4.87, 13.84], [0.99, 2.68, 0.22], [8.25, 2.16, 3.02], [5.53, 2.44, 5.35], [7.67, 14.22, 5.18], [12.85, 3.41, 8.65], [2.37, 2.09, 2.15], [9.8, 11.72, 14.04], [0.79, 8.63, 4.81], [4.97, 8.13, 5.16], [4.49, 11.31, 7.96], [12.49, 6.72, 3.46], [13.12, 10.81, 9.16], [7.72, 10.29, 6.24], [6.11, 9.38, 7.99], [10.58, 1.09, 3.13], [7.59, 10.28, 9.74], [2.86, 4.17, 3.49], [4.61, 1.51, 1.22], [7.2, 3.16, 10.94], [12.33, 10.61, 5.75], [0.41, 13.9, 12.18], [9.09, 6.77, 0.69], [12.53, 6.9, 0.18], [14.32, 12.81, 1.79], [6.9, 9.22, 11.88], [0.31, 8.45, 11.6], [8.93, 3.21, 12.71], [7.95, 1.95, 5.45], [4.53, 9.93, 11.98], [12.33, 10.36, 3.32], [3.18, 2.67, 11.54], [13.64, 0.21, 2.99], [14.45, 4.51, 1.43]], "Ge": [[13.62, 0.07, 9.21], [0.77, 11.4, 9.64], [13.68, 1.41, 0.81], [7.17, 13.51, 1.27], [10.47, 3.68, 9.3], [7.58, 11.33, 13.0], [5.8, 4.87, 5.97], [0.96, 1.14, 3.99]], "Te": [[13.53, 2.1, 10.84], [6.91, 5.47, 8.25], [3.27, 4.55, 13.37], [14.67, 8.25, 14.25], [12.43, 1.23, 7.16], [5.27, 6.2, 12.35], [12.87, 6.55, 6.04], [10.54, 8.05, 13.59], [4.58, 12.1, 10.46], [8.28, 0.78, 14.67], [0.38, 3.47, 4.89], [2.63, 2.34, 7.58], [10.46, 8.48, 3.24], [0.21, 6.26, 10.15], [5.28, 1.54, 7.88], [2.43, 14.62, 13.73], [9.35, 12.1, 1.84], [5.48, 1.38, 11.85], [14.22, 12.43, 5.83], [5.47, 3.71, 2.29], [9.33, 11.86, 7.56], [13.19, 13.79, 14.3], [4.83, 7.74, 0.71], [8.96, 1.58, 9.67], [11.67, 3.15, 4.45], [11.79, 3.07, 0.1], [5.41, 14.39, 3.03], [7.38, 8.82, 0.8], [10.35, 5.1, 11.49], [1.87, 6.02, 1.87], [7.16, 13.65, 7.73], [1.45, 13.92, 9.29], [1.6, 11.1, 4.44], [2.14, 12.77, 1.07], [7.61, 4.8, 14.39], [8.1, 13.23, 11.26], [9.19, 8.21, 9.43], [12.27, 7.19, 9.65], [3.71, 7.84, 10.55], [10.3, 13.9, 4.94], [5.6, 12.04, 14.53], [9.47, 4.49, 3.22], [4.1, 9.28, 2.97], [9.48, 5.07, 7.33], [9.52, 8.42, 6.59], [6.79, 6.49, 4.12], [2.48, 14.52, 5.5], [0.95, 11.3, 12.26], [2.3, 9.77, 8.27], [3.46, 6.12, 6.08], [12.14, 12.94, 10.34], [3.3, 4.32, 9.53]]}}, "density": {"method": "The volume that VASP's r²SCAN+rVV10 gave after the learned potential's quench.", "known_error": "It was about 4% under the measured density in 32 chalcogenide glasses and films.", "g_per_cm3": 5.25}, "thermal_conductivity": {"method": "Calculated by the harmonic theory of Allen and Feldman, in r²SCAN+rVV10 without spin, by our plane-wave PAW DFT code. That relaxed the cell's atoms again at its volume, to 0.003 eV/Å, and found its force constants by perturbation theory, at 300 eV and Γ. They were interpolated to 4×4×4 wavevectors, with the long-ranged forces of the Born charges. A mode's diffusivity sums its couplings to the others by the heat flux, and we gave that sum's delta function a Gaussian's standard deviation of 0.33 meV, which is four spacings of the lower half of the modes. The modes have Bose–Einstein statistics, and the structure is frozen at every temperature. Anharmonicity, the long free paths of sound waves, any electrons' heat and a film's interfaces are left out.", "known_error": "It usually reads low, and it failed its check on changes. For about 35 chalcogenide glasses and films at room temperature, it gave a median of about 0.75 of the measured value, and 0.6 to 1.15 for eight in ten. Most bulk selenides read about 0.7, as did Ge₂Sb₂Te₅, the best-measured film, while one laboratory's films and two Te-rich glasses mostly read high. It followed the changes among bulk Ge–Ga–Se glasses, but among like tellurides it did worse than assuming none. Other temperatures are unchecked, and many such glasses soften or crystallise below 600 K.", "at_300_k_w_per_m_k": 0.12, "along_x_y_and_z_at_300_k_w_per_m_k": [0.113, 0.123, 0.122], "by_temperature_w_per_m_k": {"100 K": 0.112, "150 K": 0.116, "200 K": 0.118, "250 K": 0.119, "300 K": 0.12, "400 K": 0.12, "500 K": 0.12, "600 K": 0.12}}, "dielectric_response": {"method": "Perturbation theory in r²SCAN+rVV10 by our DFT code, on one shifted k-point, with the ions' part from the harmonic modes at Γ. One soft mode can dominate that part in a cell.", "known_error": "These weren't checked against measurements, and defect levels in a quenched cell's gap can inflate them. In 99 chalcogenide cells the electronic constant was a median 6% above that of a method in VASP, and the static one 9%. In this cell, the program warned that the k-points may be too few for this response.", "electronic_dielectric_constant": 16.0, "static_dielectric_constant": 30.2, "mean_born_charges_e": {"As": 0.52, "Ge": 1.97, "Te": -0.69}}, "run_times": ["r²SCAN+rVV10 relaxation, perturbation theory with a field and Allen–Feldman sums in our DFT code (98 atoms): 1,100 s on 16 vCPUs (AMD EPYC)."]}